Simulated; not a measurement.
{"formula": "Ti4AlC2Se", "space_group": "P-6m2", "property": "orbital make-up of the electronic states", "method": {"name": "r²SCAN, with Löwdin's projections of the states", "program": "our DFT code", "known_error": "In our tests on 61 crystals, our DFT code and VASP agreed within 0.05 eV on a centre and 1 point on a share nine times in ten, but another choice of orbitals often changes a share by 10 to 60% of itself, and typically moves a centre by 0.1 eV, or by 0.3 for an early metal's d and 0.7 for a metal's p."}, "notes": ["Our DFT code projects the states on free atoms' orbitals, made orthogonal by Löwdin's method, and our own script averages over energy, so counts and shares are approximate.", "A shell's centre is the mean energy of the middle 80% of its filled states, over all its element's atoms, and its marks are the means around their 10% and 90% points. Its count includes its share of the bonds, so a formally empty shell has one too.", "Energies are from the Fermi level, and states are counted down to −17 eV. A shell may have gaps between its marks, so its centre is a mean and needn't be a level. Weight in a distant band can pull a mark far out, and the centre too.", "Densities of states are of both spins, and are converged to about 5%, except beside narrow peaks and in dips. Those at the Fermi level are averaged over about 0.1 eV, so beside a steep edge they take in its tail.", "The rest of the states lies in shells that aren't named, such as most elements' outer s, or in no orbital, as between the atoms. Most metals' empty p shells aren't projected on, so their neighbours' counts and shares take in part of that weight.", "These states are calculated without spin–orbit coupling, which would split Se 4p."], "structure": {"cell": {"a": 3.161, "c": 12.654}, "sites": [["Ti", "2g", 0, 0, 0.3543], ["Ti", "2h", "1/3", "2/3", 0.1775], ["Al", "1a", 0, 0, 0], ["C", "2i", "2/3", "1/3", 0.2651], ["Se", "1d", "1/3", "2/3", 0.5]], "relaxed_in": "r²SCAN", "starting_structure": "a calculated one from the Open Quantum Materials Database"}, "values": {"filled_shells": {"Ti 3d": {"electrons_per_atom": 2.8, "centre_eV": -2.56, "lower_mark_eV": -7.0, "upper_mark_eV": -0.5}, "Al 3p": {"electrons_per_atom": 2.3, "centre_eV": -2.35, "lower_mark_eV": -6.0, "upper_mark_eV": -0.8}, "C 2p": {"electrons_per_atom": 3.4, "centre_eV": -3.49, "lower_mark_eV": -4.9, "upper_mark_eV": -2.6}, "Se 4p": {"electrons_per_atom": 4.6, "centre_eV": -4.78, "lower_mark_eV": -7.0, "upper_mark_eV": -2.0}}, "states_at_the_fermi_level_per_eV_per_atom": 0.23, "mean_states_per_eV_per_atom_in_ranges_from_the_fermi_level": {"−1.5 to 0 eV": 0.54, "−0.3 to 0 eV": 0.3, "0 to 0.3 eV": 0.23, "0 to 1.5 eV": 0.5}, "shares_at_the_fermi_level_percent": {"Ti 3d": 86, "Al 3p": 5, "C 2p": 2, "Se 4p": 1, "the rest": 5}, "states_at_the_fermi_level_per_eV_per_atom_of_its_element": {"Ti 3d": 0.4, "Al 3p": 0.099, "C 2p": 0.018, "Se 4p": 0.025}}, "ground_state": {"method": "r²SCAN", "program": "our DFT code", "energy_above_hull_meV_per_atom": 26, "magnetic_order": "none"}, "notes_on_the_results": {"notes": ["Within 1.5 eV of the Fermi level the density of states, per eV and atom and averaged over about 0.1 eV, is highest (0.93) at −1.30 eV. It stays above half of that from −1.48 to −0.58 eV. Within 1.5 eV of the Fermi level it is lowest (0.21) at +0.10 eV."]}, "run_times": {"this_property": ["Our DFT code, r²SCAN single point with density of states (8 atoms, 507 k-points, 3,456-point k-mesh for the density of states): 51 s on 4 vCPUs (AMD EPYC)."]}}